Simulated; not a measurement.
{"formula": "K2LiAlP2", "space_group": "Ibam", "property": "point defect", "of": {"defect": "C on P's site"}, "method": {"name": "HSE06 supercell at one k-point, with the atoms held where r²SCAN left them after a search in PBEsol, and corrected for its size", "program": "VASP 6.6.1, with our DFT code for the band gap and the permittivities, and pydefect 0.10.1 for the correction"}, "notes": ["Charges from +1 to −1 were calculated, in a supercell of 60 atoms whose images lie 12.1 Å apart. There, at one mean-value k-point, away from Γ, VASP relaxed ten defect structures with PBEsol, and then, with r²SCAN, the best at each charge that the defect held. A relaxation stops, often at its first step in the second functional, once it is predicted to gain under 4 meV more in the first or 8 meV in the second, and that gain is counted. One that runs out of steps may have up to 50 meV left. The size correction (after Kumagai and Oba) uses a static permittivity of 8.3 to 11.1 by axis.", "Each charge's spin was chosen at a k-point that splits degenerate levels, and in PBEsol unless another came close there, so a higher one may be the true one. Only the nearest neighbours are listed, so longer bonds may be left out.", "The remaining notes are on the crystal's structure and ground state.", "The gap in r²SCAN is typically 20 to 30% too narrow, by our tests."], "caution": "Some of these results are doubtful; see the notes after them.", "values": {"host_band_gap_eV": 2.64, "stable_charges": [1, 0, -1], "transition_levels": [{"charges": "+1/0", "above_valence_band_eV": 0.15, "below_conduction_band_eV": 2.49}, {"charges": "0/-1", "above_valence_band_eV": 1.04, "below_conduction_band_eV": 1.61}]}, "structure": {"cell": {"a": 6.145, "b": 14.741, "c": 6.092}, "sites": [["K", "8j", 0.2265, 0.1741, 0], ["Li", "4a", 0, 0, 0.25], ["Al", "4b", 0.5, 0, 0.25], ["P", "8j", 0.2207, 0.4114, 0]], "relaxed_in": "r²SCAN", "starting_structure": "a calculated one from the Materials Project"}, "ground_state": {"method": "r²SCAN", "program": "our DFT code", "energy_above_hull_meV_per_atom": 0, "magnetic_order": "none"}, "notes_on_the_results": {"notes": ["VASP then ran HSE06 on four of the defect's structures and on the perfect cell, with the atoms held. Those are the states that were stable in r²SCAN or might become so, and the hybrid hasn't tested any other charge. The valence-band top is the perfect cell's highest level, moved by r²SCAN's step from its k-point to the true top, and the gap of 2.6 eV is HSE06's by our DFT code.", "As the Fermi level rises through the gap, the defect's charge goes from +1 to 0, then −1. (+1/0) lies 0.15 eV above the valence-band top and 2.49 eV below the conduction-band bottom. (0/−1) lies 1.04 eV above the valence-band top and 1.61 eV below the conduction-band bottom.", "Counting from the valence-band top, the study from r²SCAN's energies, in the same gap, has (+1/0) at 0.23 eV; (0/−1) at 1.12 eV.", "At a charge of −1, it has 2 Al at 1.98 Å, 2 Li at 2.25 Å and 4 K at 3.32 to 3.50 Å, where P had 2 Al at 2.42 Å, 2 Li at 2.64 Å and 4 K at 3.29 to 3.35 Å, and lies 0.4 Å off the site. At a charge of 0, with one unpaired electron and 67% of the atoms' spin on one C, it has 2 Al at 2.02 Å, 2 Li at 2.33 Å and 3 K at 3.37 to 3.47 Å, where P had 2 Al at 2.42 Å, 2 Li at 2.64 Å and 4 K at 3.29 to 3.35 Å (of which 1 K is now 3.59 Å away), and lies 0.5 Å off the site. At a charge of +1, with two unpaired electrons and 64% of the atoms' spin on one C, it has 2 Al at 2.03 Å, 2 Li at 2.42 Å and 1 K at 3.37 Å, where P had 2 Al at 2.42 Å, 2 Li at 2.64 Å and 4 K at 3.29 to 3.35 Å (of which 3 K are now 3.69 to 3.81 Å away), and lies 0.7 Å off the site.", "HSE06 often makes so wide a gap too narrow, by a few tenths of an eV or, in the widest, by over 2 eV, so levels may lie further from one edge or both than is given, and one just inside the true gap may be missed."], "on_the_method": {"known_error": "Only two deep acceptors' levels were checked, which were 0.06 and 0.13 eV deeper than measured."}}, "run_times": {"this_property": ["Our DFT code, r²SCAN single point (12 atoms, 32 k-points): 4 s on 4 vCPUs (AMD EPYC).", "Our DFT code, HSE06 single point with band energies (12 atoms, 32 k-points, bands at 8 k-points): 2.7 min on 16 vCPUs (Intel Xeon).", "Our DFT code, r²SCAN single point with band energies (12 atoms, 64 k-points, bands at 4 k-points): 10 s on 4 vCPUs (Intel Xeon).", "Our DFT code, r²SCAN DFPT Γ-point phonons, permittivity and Born charges with their ground state (12 atoms, 64 k-points, further k-points of its own for the field's response): 33 s on 4 vCPUs (AMD EPYC).", "pydefect, finite-size charge corrections, 17 runs: 2 to 3 s each on 4 vCPUs (AMD EPYC), summing to 41 s.", "Its runs, timed or not, include those on the perfect crystal, and the semilocal search for the defect's structures."]}}